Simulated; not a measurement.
{"formula": "La2RhIrAl4", "space_group": "Amm2", "property": "Bader charges", "method": {"name": "r²SCAN, with Bader's analysis of the density", "program": "our DFT code", "known_error": "In our tests on over 100 crystals, our DFT code's and VASP's mean charges of an element differed by 0.01 e in the median, and by about 0.3 e at most, in perchlorates, where our DFT code's match a calculation with all the electrons."}, "notes": ["Sites are numbered by element in the order of the structure's list, and are given only where an element's atoms differ by 0.05 e or more.", "A Bader charge is not an oxidation state: in a salt it's usually smaller, and in an alloy it also counts how the atoms share the space.", "Our own script averages the atoms' charges, and gives any maximum of the density on a bond between two like atoms of a non-metal or metalloid to those atoms.", "Electrons between the atoms, as in an electride, count as an atom's unless the density has a maximum there.", "The values leave out spin–orbit coupling."], "values": {"mean_charges_e": {"La": 1.39, "Rh": -3.36, "Ir": -4.03, "Al": 1.15}, "charges_of_unlike_sites_e": {"Al1": 1.11, "Al2": 1.19}, "mean_basin_volumes_Å3": {"La": 23.1, "Rh": 32.2, "Ir": 36.2, "Al": 13.0}}, "structure": {"cell": {"a": 7.289, "b": 4.252, "c": 10.746}, "sites": [["La", "2a", 0, 0, 0], ["La", "2b", 0.5, 0, 0.1076], ["Rh", "2a", 0, 0, 0.2639], ["Ir", "2b", 0.5, 0, 0.8382], ["Al", "4c", 0.192, 0, 0.7251], ["Al", "4c", 0.3084, 0, 0.3803]], "relaxed_in": "r²SCAN", "starting_structure": "a calculated one from the Open Quantum Materials Database"}, "ground_state": {"method": "r²SCAN", "program": "our DFT code", "energy_above_hull_meV_per_atom": 1, "magnetic_order": "none"}, "run_times": {"this_property": ["Our DFT code, r²SCAN single point with Bader charges (8 atoms, 540 k-points): 33 s on 4 vCPUs (AMD EPYC)."]}}